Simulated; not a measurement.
{"material": "amorphous Ge₃₀Si₃₀Se₄₀", "family": "infrared chalcogenide glasses", "design": {"base": "Se", "second": "Ge", "second_percent": 30, "third": "Si", "third_percent": 30, "fourth": null, "fourth_percent": 0}, "nominal_atomic_percent": {"Ge": 30.0, "Se": 40.0, "Si": 30.0}, "method": "A learned potential (a NEP) cooled 6 melts of about 100 atoms (starting temperature 1200 K) at 0.7 K/ps, under 0.3 GPa, and another, PET-MAD, annealed them. r²SCAN+rVV10 then relaxed each glass's atoms and volume at 0 K. The melts were cooled under a load, which was chosen to bring six trial glasses near their measured densities. So fast a quench leaves more disorder than a real glass has, and the composition may really crystallise or unmix. VASP then calculated the cells in r²SCAN+rVV10 at one k-point, without spin. A cell counts as relaxed if no force is over 0.15 eV/Å. A learned potential proposes how the ions follow a strain or a field, and directions in which it slides are pinned. That can leave one cell's modulus a fifth too high. The moduli are Voigt's averages, an upper bound. Neighbours are counted within 0.4 Å of the sum of their covalent radii but not across four-membered rings, and their means are over the atoms. The mean bond length averages each kind of bond's median. The formation energy is from the elements' crystals and molecules, whose runs had their own cutoff and k-meshes, with no correction. The electrons' responses are plain r²SCAN's. The spectrum is of independent electrons on a finer mesh, with the empty bands raised by HSE06's shift. Tauc's line is fitted where α is 100,000 to 400,000 per cm. The index is at 1550 nm, from that spectrum alone. The index leaves out the defects' absorption, below the Tauc gap or under 0.25 eV in r²SCAN. A nearly gapless cell's index can be a fifth from the others'.", "check_against_measurements": {"summary": "Against measurements on chalcogenide films and glasses, this method's mean error, and its root-mean-square error in a change, were: density 3% low and 4% (32 cases, and 1 with no value); Young's modulus 14% low and 20% (32 cases); index 7% high and 11% (18 cases); dielectric constant κ 4% high and 24% (8 cases, and 2 with no value); Tauc gap 22% low and 29% (27 cases). Over amorphous materials of all sorts, they were 1% high and 2% for 50 bond lengths, and 1% high and 13% for 53 coordination numbers. Between like materials the Tauc gap did no better than predicting no change. There were too few cases to judge dielectric constant κ. No formation energy or thermal conductivity was compared.", "properties": {"density": {"bar": "met", "least_change_taken_as_resolved": "10%"}, "Young's modulus": {"bar": "missed, with an error in a change of 20%, against a bar of 13% and 44% for predicting no change", "least_change_taken_as_resolved": "22%"}, "refractive index": {"bar": "missed, with an error in a change of 11%, against a bar of 3.5% and 22% for predicting no change", "least_change_taken_as_resolved": "13%"}, "mean bond length": {"bar": "missed, with an error in a change of 2.7% among films, against a bar of 2% and 22% for predicting no change", "least_change_taken_as_resolved": "4%"}, "mean coordination number": {"bar": "missed, with an error in a change of 13% (15% among films), against a bar of 10% and 69% for predicting no change", "least_change_taken_as_resolved": "17%"}}, "failed": {"Tauc gap, between like materials": "an error in a change of 29%, against a bar of 9% and 24% for predicting no change"}}, "remarks": ["Tauc's line is fitted to the cells' mean r²SCAN spectrum of independent electrons, raised by that much, where α is 100,000 to 400,000 cm⁻¹."], "density_g_per_cm3": {"mean": 3.977, "standard_error": 0.015, "cells": 6}, "youngs_modulus_gpa": {"mean": 39.873, "standard_error": 1.021, "cells": 6}, "refractive_index": {"mean": 3.12, "standard_error": 0.012, "cells": 4}, "static_dielectric_constant": {"mean": 12.375, "standard_error": 0.305, "cells": 4}, "tauc_gap_ev": {"mean": 1.223, "standard_error": 0.027, "cells": 4}, "mean_coordination": {"mean": 3.193, "standard_error": 0.007, "cells": 6}, "mean_bond_length_angstrom": {"mean": 2.393, "standard_error": 0.002, "cells": 6}, "formation_energy_ev_per_atom": {"mean": -0.101, "standard_error": 0.003, "cells": 6}, "reuss_lower_bound_on_youngs_modulus_gpa": 37.953, "neighbours": {"Ge": {"Ge": {"number": 1.578, "median_distance_angstrom": 2.499}, "Se": {"number": 1.078, "median_distance_angstrom": 2.457}, "Si": {"number": 1.122, "median_distance_angstrom": 2.418}}, "Se": {"Ge": {"number": 0.808, "median_distance_angstrom": 2.457}, "Si": {"number": 1.342, "median_distance_angstrom": 2.301}}, "Si": {"Ge": {"number": 1.122, "median_distance_angstrom": 2.418}, "Se": {"number": 1.789, "median_distance_angstrom": 2.301}, "Si": {"number": 1.089, "median_distance_angstrom": 2.361}}}, "spectrum": {"note": "Near and below the gap it includes the defect states that so fast a quench leaves.", "photon_energy_ev": [0.2, 0.7, 1.2, 1.7, 2.2, 2.7, 3.2, 3.7, 4.2], "epsilon_2": [0.0, 0.041, 0.763, 2.594, 4.141, 6.377, 8.18, 9.915, 11.093]}, "notes_on_the_results": {"remarks": ["HSE06's highest filled and lowest empty levels at Γ, which may be a defect's, lie 1.44, 0.74, 0.97, 1.44 eV apart in the cells. It puts the six levels on each side of the gap 0.40 eV further apart, on average, than r²SCAN does.", "The cells' own indices are 3.114, 3.103, 3.155, 3.108, and those cells' mean density is 3.962 g/cm³."]}, "run_times": ["melt and quench on a learned NEP in LAMMPS, and an anneal on PET-MAD-S 1.6, 6 runs (100 atoms): 1,296 to 1,346 s each on 4 vCPUs (AMD EPYC).", "r²SCAN+rVV10 relaxation in VASP, 6 runs (100 atoms): 310 to 1,901 s each on 16 vCPUs (AMD EPYC).", "r²SCAN response to a field in VASP, 4 runs (100 atoms): 1,047 to 2,130 s each on 16 vCPUs (AMD EPYC, Intel Xeon).", "r²SCAN+rVV10 force constants in VASP, 4 runs (100 atoms): 335 to 651 s each on 16 vCPUs (AMD EPYC).", "r²SCAN+rVV10 elastic constants in VASP, 6 runs (100 atoms): 588 to 908 s each on 16 vCPUs (AMD EPYC, Intel Xeon).", "HSE06 levels in VASP, 4 runs (100 atoms): 106 to 270 s each on 16 vCPUs (AMD EPYC).", "r²SCAN optical spectrum in VASP, 4 runs (100 atoms): 357 to 744 s each on 16 vCPUs (AMD EPYC, Intel Xeon)."]}